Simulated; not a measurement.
{"series": "Wet etching of WO₂(OH)–OWO₂OH, with 3 further water molecules", "what_changes": "the etchant", "about": "These values are gathered from the members' own records, and the series may have further members that aren't given here. A pair of members is compared in the methods that have both. The methods disagree on it if two put it in opposite orders, each by more than any stated margin, and it's otherwise too close to tell if one is within that margin. Signs are counted likewise. A percentage is null where the mean size is within the margin. Agreement between methods doesn't show that they're right.", "quantities": [{"quantity": "the free-energy barrier at 25 °C, in kJ/mol, as the largest rise from the separate reactants, their complex or an intermediate", "methods_and_checks": ["Each cluster is a free molecule, whose name gives the bond that breaks after a dash, or as atoms 1 and 2 of its SMILES, and one step's rate isn't a film's etch rate. The functionals' values are def2-TZVPD single points by PySCF 2.15.1, in SMD water unless another continuum is named, on B3LYP-D4's structures, which a learned potential proposed, and with B3LYP-D4's vibrations. Any CCSD(T) is Psi4 1.11's DLPNO, with MP2's correction to the basis limit and ωB97M-V's solvation. The separate reactants are the cluster alone, and the etchant with its waters, each at 1 mol/L but for water, which is pure. Every method's barrier is along the path whose top is the lowest found by ωB97M-V, though it may start from a minimum beside that path, and every method's highest free energy is on that same path, which needn't be the lowest by the other methods. These calculations missed their check against measurements. ωB97M-V's barriers are 13 kJ/mol (17%) off on average for molecules in water, and order 49 of 53 clearly different pairs rightly, but its differences are about as far off as the measured ones are large. Against films' etch rates it's 27 kJ/mol (30%) off for Si, Ge and their compounds, and 44 (54%) too low for metals' oxides. It orders only 24 of 35 clear pairs of films rightly, and wrongly makes nitride faster than silica in dilute HF, and Ge slower than Si in H₂O₂.", "A metal starts with at most four neighbours here, fewer than it has in many solids, and so may react far more easily than its film. Its levels include its uptake of water, which is taken to be fast, so they aren't like for like with a nonmetal's. It can take up only the case's own few waters, which it shares with any second metal, so it may still have too few.", {"for": ["OH⁻", "H₃O⁺ (hydrolysis)", "water, helped by NH₃"], "about": "Water's own path also runs in such a bath, so a barrier above water's doesn't mean that this etchant slows the step."}, {"for": ["two HF", "HF with H₃O⁺", "HF₂⁻ with NH₄⁺", "H₂SO₄", "HCl", "HBr"], "about": "The etchant's parts start together, and the cost of bringing them together from a dilute bath is left out."}], "members": [{"member": "water", "note": "Hydrolysis.", "ωB97M-V": 35.4, "PBE0-D3(BJ)": 26.0, "r²SCAN-D4": 32.4, "LC-ωPBE-D3(BJ)": 36.9, "ωB97M-V in C-PCM": 35.7}, {"member": "OH⁻", "note": "Hydrolysis. Its record lists a doubt.", "ωB97M-V": 35.6, "PBE0-D3(BJ)": 41.1, "r²SCAN-D4": 34.9, "LC-ωPBE-D3(BJ)": 37.1, "CCSD(T)": 46.9, "ωB97M-V in C-PCM": 31.9}, {"member": "H₃O⁺ (hydrolysis)", "note": "Hydrolysis.", "ωB97M-V": 43.1, "PBE0-D3(BJ)": 37.1, "r²SCAN-D4": 45.6, "LC-ωPBE-D3(BJ)": 46.1, "ωB97M-V in C-PCM": 60.2}, {"member": "HF", "note": "Binding first.", "ωB97M-V": 56.7, "PBE0-D3(BJ)": 44.2, "r²SCAN-D4": 45.3, "LC-ωPBE-D3(BJ)": 51.8, "CCSD(T)": 63.6, "ωB97M-V in C-PCM": 73.4}, {"member": "F⁻", "note": "Binding first. Its record lists a doubt.", "ωB97M-V": 33.2, "PBE0-D3(BJ)": 45.4, "r²SCAN-D4": 37.4, "LC-ωPBE-D3(BJ)": 33.4, "CCSD(T)": 47.7, "ωB97M-V in C-PCM": 26.4}, {"member": "HF₂⁻", "note": "Binding first.", "ωB97M-V": 52.7, "PBE0-D3(BJ)": 49.7, "r²SCAN-D4": 52.6, "LC-ωPBE-D3(BJ)": 53.5, "ωB97M-V in C-PCM": 56.7}, {"member": "two HF", "note": "Binding first. Its zero leaves out the coming together of HF and HF from a dilute bath, whose free energy is +4 kJ/mol by ωB97M-V at 1 mol/L, from three waters round each.", "ωB97M-V": 55.3, "PBE0-D3(BJ)": 49.4, "r²SCAN-D4": 49.9, "LC-ωPBE-D3(BJ)": 51.7, "ωB97M-V in C-PCM": 65.2}, {"member": "HF with H₃O⁺", "note": "Binding first. Its zero leaves out the coming together of HF and H₃O⁺ from a dilute bath, whose free energy is +21 kJ/mol by ωB97M-V at 1 mol/L, from three waters round each. Its record lists a doubt.", "ωB97M-V": 49.4, "PBE0-D3(BJ)": 44.1, "r²SCAN-D4": 50.8, "LC-ωPBE-D3(BJ)": 48.8, "ωB97M-V in C-PCM": 72.3}, {"member": "HF₂⁻ with NH₄⁺", "note": "Binding first. Its zero leaves out the coming together of HF₂⁻ and NH₄⁺ from a dilute bath, whose free energy is +11 kJ/mol by ωB97M-V at 1 mol/L, from three waters round each. Its record lists a doubt.", "ωB97M-V": 55.2, "PBE0-D3(BJ)": 49.3, "r²SCAN-D4": 53.4, "LC-ωPBE-D3(BJ)": 53.0, "ωB97M-V in C-PCM": 61.9}, {"member": "H₃PO₄", "note": "Binding first.", "ωB97M-V": 50.1, "PBE0-D3(BJ)": 45.9, "r²SCAN-D4": 48.9, "LC-ωPBE-D3(BJ)": 50.9, "ωB97M-V in C-PCM": 72.1}, {"member": "H₂PO₄⁻", "note": "Binding first.", "ωB97M-V": 36.6, "r²SCAN-D4": 44.8, "LC-ωPBE-D3(BJ)": 41.0, "ωB97M-V in C-PCM": 31.6}, {"member": "H₂SO₄", "note": "Binding first. Its zero leaves out the coming together of HSO₄⁻ and H₃O⁺ from a dilute bath, whose free energy is +21 kJ/mol by ωB97M-V at 1 mol/L, from three waters round each.", "ωB97M-V": 36.4, "PBE0-D3(BJ)": 34.8, "r²SCAN-D4": 38.7, "LC-ωPBE-D3(BJ)": 37.7, "ωB97M-V in C-PCM": 37.3}, {"member": "HCl", "note": "Binding first. Its zero leaves out the coming together of Cl⁻ and H₃O⁺ from a dilute bath, whose free energy is +22 kJ/mol by ωB97M-V at 1 mol/L, from three waters round each.", "ωB97M-V": 46.7, "PBE0-D3(BJ)": 43.6, "r²SCAN-D4": 46.8, "LC-ωPBE-D3(BJ)": 45.7, "ωB97M-V in C-PCM": 50.7}, {"member": "HBr", "note": "Binding first. Its zero leaves out the coming together of Br⁻ and H₃O⁺ from a dilute bath, whose free energy is +25 kJ/mol by ωB97M-V at 1 mol/L, from three waters round each.", "ωB97M-V": 58.8, "PBE0-D3(BJ)": 49.0, "r²SCAN-D4": 49.7, "LC-ωPBE-D3(BJ)": 57.4, "ωB97M-V in C-PCM": 64.8}, {"member": "Cl⁻", "note": "Binding first. Its record lists a doubt.", "ωB97M-V": 43.0, "PBE0-D3(BJ)": 46.0, "r²SCAN-D4": 43.2, "LC-ωPBE-D3(BJ)": 43.5, "ωB97M-V in C-PCM": 56.4}, {"member": "NH₃", "note": "Binding first.", "ωB97M-V": 53.7, "PBE0-D3(BJ)": 65.3, "r²SCAN-D4": 62.4, "LC-ωPBE-D3(BJ)": 58.5, "ωB97M-V in C-PCM": 53.2}, {"member": "water, helped by NH₃", "note": "Hydrolysis. Its record lists a doubt.", "ωB97M-V": 44.1, "PBE0-D3(BJ)": 50.2, "r²SCAN-D4": 43.2, "LC-ωPBE-D3(BJ)": 44.7, "ωB97M-V in C-PCM": 41.3}, {"member": "NH₂OH, by its O", "note": "Binding first.", "ωB97M-V": 41.8, "PBE0-D3(BJ)": 39.5, "r²SCAN-D4": 39.4, "LC-ωPBE-D3(BJ)": 42.1, "ωB97M-V in C-PCM": 45.4}, {"member": "HO₂⁻, keeping its O–O bond", "note": "Binding first.", "ωB97M-V": 47.1, "PBE0-D3(BJ)": 39.4, "r²SCAN-D4": 39.1, "LC-ωPBE-D3(BJ)": 47.1, "ωB97M-V in C-PCM": 49.4}, {"member": "H₂O₂, keeping its O–O bond", "note": "Binding first.", "ωB97M-V": 58.4, "PBE0-D3(BJ)": 46.9, "r²SCAN-D4": 48.9, "LC-ωPBE-D3(BJ)": 55.3, "ωB97M-V in C-PCM": 78.9}, {"member": "acetic acid", "note": "Binding first.", "ωB97M-V": 42.4, "PBE0-D3(BJ)": 40.2, "r²SCAN-D4": 40.7, "LC-ωPBE-D3(BJ)": 45.0, "ωB97M-V in C-PCM": 38.2}, {"member": "oxalic acid", "note": "Binding first.", "ωB97M-V": 37.0, "PBE0-D3(BJ)": 40.7, "r²SCAN-D4": 44.4, "LC-ωPBE-D3(BJ)": 39.7, "ωB97M-V in C-PCM": 46.2}]}, {"quantity": "the path's highest free energy above the separate reactants at 25 °C, in kJ/mol", "methods_and_checks": ["Each cluster is a free molecule, whose name gives the bond that breaks after a dash, or as atoms 1 and 2 of its SMILES, and one step's rate isn't a film's etch rate. The functionals' values are def2-TZVPD single points by PySCF 2.15.1, in SMD water unless another continuum is named, on B3LYP-D4's structures, which a learned potential proposed, and with B3LYP-D4's vibrations. Any CCSD(T) is Psi4 1.11's DLPNO, with MP2's correction to the basis limit and ωB97M-V's solvation. The separate reactants are the cluster alone, and the etchant with its waters, each at 1 mol/L but for water, which is pure. Every method's barrier is along the path whose top is the lowest found by ωB97M-V, though it may start from a minimum beside that path, and every method's highest free energy is on that same path, which needn't be the lowest by the other methods. These calculations missed their check against measurements. ωB97M-V's barriers are 13 kJ/mol (17%) off on average for molecules in water, and order 49 of 53 clearly different pairs rightly, but its differences are about as far off as the measured ones are large. Against films' etch rates it's 27 kJ/mol (30%) off for Si, Ge and their compounds, and 44 (54%) too low for metals' oxides. It orders only 24 of 35 clear pairs of films rightly, and wrongly makes nitride faster than silica in dilute HF, and Ge slower than Si in H₂O₂.", "A metal starts with at most four neighbours here, fewer than it has in many solids, and so may react far more easily than its film. Its levels include its uptake of water, which is taken to be fast, so they aren't like for like with a nonmetal's. It can take up only the case's own few waters, which it shares with any second metal, so it may still have too few.", {"for": ["OH⁻", "H₃O⁺ (hydrolysis)", "water, helped by NH₃"], "about": "Water's own path also runs in such a bath, so a barrier above water's doesn't mean that this etchant slows the step."}, {"for": ["two HF", "HF with H₃O⁺", "HF₂⁻ with NH₄⁺", "H₂SO₄", "HCl", "HBr"], "about": "The etchant's parts start together, and the cost of bringing them together from a dilute bath is left out."}], "members": [{"member": "water", "ωB97M-V": -12.1, "PBE0-D3(BJ)": -3.0, "r²SCAN-D4": -18.7, "LC-ωPBE-D3(BJ)": -11.4, "ωB97M-V in C-PCM": -43.6}, {"member": "OH⁻", "ωB97M-V": -82.9, "PBE0-D3(BJ)": -70.9, "r²SCAN-D4": -87.9, "LC-ωPBE-D3(BJ)": -78.0, "CCSD(T)": -70.5, "ωB97M-V in C-PCM": -130.2}, {"member": "H₃O⁺ (hydrolysis)", "ωB97M-V": 23.9, "PBE0-D3(BJ)": 37.1, "r²SCAN-D4": 25.8, "LC-ωPBE-D3(BJ)": 27.1, "ωB97M-V in C-PCM": 7.4}, {"member": "HF", "ωB97M-V": -6.9, "PBE0-D3(BJ)": 3.2, "r²SCAN-D4": -19.2, "LC-ωPBE-D3(BJ)": -11.2, "CCSD(T)": 2.2, "ωB97M-V in C-PCM": -24.6}, {"member": "F⁻", "ωB97M-V": -37.4, "PBE0-D3(BJ)": -26.0, "r²SCAN-D4": -48.0, "LC-ωPBE-D3(BJ)": -34.8, "CCSD(T)": -24.6, "ωB97M-V in C-PCM": -87.2}, {"member": "HF₂⁻", "ωB97M-V": -28.9, "PBE0-D3(BJ)": -20.7, "r²SCAN-D4": -40.2, "LC-ωPBE-D3(BJ)": -22.7, "ωB97M-V in C-PCM": -71.3}, {"member": "two HF", "ωB97M-V": -7.6, "PBE0-D3(BJ)": 12.9, "r²SCAN-D4": -12.1, "LC-ωPBE-D3(BJ)": -6.9, "ωB97M-V in C-PCM": -31.9}, {"member": "HF with H₃O⁺", "ωB97M-V": -7.7, "PBE0-D3(BJ)": 11.3, "r²SCAN-D4": -5.2, "LC-ωPBE-D3(BJ)": -7.0, "ωB97M-V in C-PCM": -27.9}, {"member": "HF₂⁻ with NH₄⁺", "ωB97M-V": -37.7, "PBE0-D3(BJ)": -22.0, "r²SCAN-D4": -44.8, "LC-ωPBE-D3(BJ)": -38.6, "ωB97M-V in C-PCM": -64.6}, {"member": "H₃PO₄", "ωB97M-V": -0.8, "PBE0-D3(BJ)": 13.2, "r²SCAN-D4": -2.2, "LC-ωPBE-D3(BJ)": -4.7, "ωB97M-V in C-PCM": -18.5}, {"member": "H₂PO₄⁻", "ωB97M-V": -35.4, "r²SCAN-D4": -36.7, "LC-ωPBE-D3(BJ)": -37.9, "ωB97M-V in C-PCM": -86.8}, {"member": "H₂SO₄", "ωB97M-V": -11.0, "PBE0-D3(BJ)": 5.6, "r²SCAN-D4": -9.4, "LC-ωPBE-D3(BJ)": -11.6, "ωB97M-V in C-PCM": -49.9}, {"member": "HCl", "ωB97M-V": -6.8, "PBE0-D3(BJ)": 12.3, "r²SCAN-D4": 0.2, "LC-ωPBE-D3(BJ)": -7.4, "ωB97M-V in C-PCM": -42.6}, {"member": "HBr", "ωB97M-V": 18.6, "PBE0-D3(BJ)": 30.1, "r²SCAN-D4": 16.3, "LC-ωPBE-D3(BJ)": 17.4, "ωB97M-V in C-PCM": -14.5}, {"member": "Cl⁻", "ωB97M-V": 2.7, "PBE0-D3(BJ)": 12.9, "r²SCAN-D4": -4.4, "LC-ωPBE-D3(BJ)": 3.1, "ωB97M-V in C-PCM": -35.2}, {"member": "NH₃", "ωB97M-V": -15.9, "PBE0-D3(BJ)": -4.6, "r²SCAN-D4": -19.2, "LC-ωPBE-D3(BJ)": -14.6, "ωB97M-V in C-PCM": -41.9}, {"member": "water, helped by NH₃", "ωB97M-V": -37.8, "PBE0-D3(BJ)": -33.1, "r²SCAN-D4": -51.7, "LC-ωPBE-D3(BJ)": -42.9, "ωB97M-V in C-PCM": -70.3}, {"member": "NH₂OH, by its O", "ωB97M-V": -29.2, "PBE0-D3(BJ)": -17.1, "r²SCAN-D4": -39.1, "LC-ωPBE-D3(BJ)": -33.0, "ωB97M-V in C-PCM": -65.7}, {"member": "HO₂⁻, keeping its O–O bond", "ωB97M-V": -53.0, "PBE0-D3(BJ)": -58.9, "r²SCAN-D4": -68.6, "LC-ωPBE-D3(BJ)": -51.3, "ωB97M-V in C-PCM": -95.7}, {"member": "H₂O₂, keeping its O–O bond", "ωB97M-V": 4.0, "PBE0-D3(BJ)": 7.5, "r²SCAN-D4": -19.6, "LC-ωPBE-D3(BJ)": 3.3, "ωB97M-V in C-PCM": -17.4}, {"member": "acetic acid", "ωB97M-V": -0.7, "PBE0-D3(BJ)": 13.0, "r²SCAN-D4": -7.5, "LC-ωPBE-D3(BJ)": -1.1, "ωB97M-V in C-PCM": -33.7}, {"member": "oxalic acid", "ωB97M-V": -12.7, "PBE0-D3(BJ)": 1.4, "r²SCAN-D4": -15.0, "LC-ωPBE-D3(BJ)": -15.5, "ωB97M-V in C-PCM": -28.4}]}, {"quantity": "the free energy of the whole reaction with the neutral reagent, between separate molecules with no explicit water at 25 °C, in kJ/mol", "methods_and_checks": ["Each cluster is a free molecule, whose name gives the bond that breaks after a dash, or as atoms 1 and 2 of its SMILES, and one step's rate isn't a film's etch rate. The functionals' values are def2-TZVPD single points by PySCF 2.15.1, in SMD water unless another continuum is named, on B3LYP-D4's structures, which a learned potential proposed, and with B3LYP-D4's vibrations. Any CCSD(T) is Psi4 1.11's DLPNO, with MP2's correction to the basis limit and ωB97M-V's solvation. The separate reactants are the cluster alone, and the etchant with its waters, each at 1 mol/L but for water, which is pure.", "Against eight measured equilibria, ωB97M-V's net reactions are 28 kJ/mol (109%) too favourable for the four in which HF replaces a borate's OH, and 6 (47%) off on average for the rest.", {"for": ["HF"], "about": "Against the NBS tables (Wagman et al., J. Phys. Chem. Ref. Data 11, Suppl. 2, 1982), ωB97M-V in SMD hydrates a lone HF 14 kJ/mol (43%) too weakly, and a water 4 kJ/mol (16%) too strongly, which by itself makes the side with HF too high."}], "members": [{"member": "water", "ωB97M-V": 1.2, "PBE0-D3(BJ)": 3.6, "r²SCAN-D4": 1.2, "LC-ωPBE-D3(BJ)": 4.3, "CCSD(T)": 12.2, "ωB97M-V in C-PCM": -3.8}, {"member": "HF", "ωB97M-V": -12.1, "PBE0-D3(BJ)": -7.8, "r²SCAN-D4": -14.9, "LC-ωPBE-D3(BJ)": -10.4, "CCSD(T)": 1.3, "ωB97M-V in C-PCM": -11.5}, {"member": "H₃PO₄", "ωB97M-V": 14.0, "PBE0-D3(BJ)": 14.7, "r²SCAN-D4": 15.7, "LC-ωPBE-D3(BJ)": 13.2, "CCSD(T)": 20.1, "ωB97M-V in C-PCM": 14.7}, {"member": "H₂SO₄", "ωB97M-V": 26.8, "PBE0-D3(BJ)": 27.9, "r²SCAN-D4": 27.9, "LC-ωPBE-D3(BJ)": 26.7, "CCSD(T)": 32.3, "ωB97M-V in C-PCM": 28.4}, {"member": "HCl", "ωB97M-V": -2.6, "PBE0-D3(BJ)": -6.2, "r²SCAN-D4": -5.7, "LC-ωPBE-D3(BJ)": 3.3, "CCSD(T)": 2.2, "ωB97M-V in C-PCM": -10.2}, {"member": "HBr", "ωB97M-V": -2.3, "PBE0-D3(BJ)": -7.5, "r²SCAN-D4": -5.3, "LC-ωPBE-D3(BJ)": 3.7, "CCSD(T)": -0.4, "ωB97M-V in C-PCM": -12.6}, {"member": "NH₃", "note": "The form of [NH2][W](=[O])(=[O])[OH] that is used has NH₃(W) and O(W) in place of the named form's NH₂(W) and OH(W), since none was found that is clearly lower by ωB97M-V.", "ωB97M-V": 18.7, "PBE0-D3(BJ)": 16.0, "r²SCAN-D4": 17.9, "LC-ωPBE-D3(BJ)": 19.2, "CCSD(T)": 13.4, "ωB97M-V in C-PCM": 18.8}, {"member": "NH₂OH, by its O", "ωB97M-V": -18.0, "PBE0-D3(BJ)": -21.6, "r²SCAN-D4": -26.1, "LC-ωPBE-D3(BJ)": -19.9, "CCSD(T)": -12.9, "ωB97M-V in C-PCM": -31.9}, {"member": "H₂O₂, keeping its O–O bond", "ωB97M-V": 18.3, "PBE0-D3(BJ)": 21.1, "r²SCAN-D4": 9.4, "LC-ωPBE-D3(BJ)": 25.3, "CCSD(T)": 23.8, "ωB97M-V in C-PCM": 10.6}, {"member": "acetic acid", "ωB97M-V": 33.5, "PBE0-D3(BJ)": 35.3, "r²SCAN-D4": 33.4, "LC-ωPBE-D3(BJ)": 36.2, "CCSD(T)": 39.1, "ωB97M-V in C-PCM": 30.6}, {"member": "oxalic acid", "ωB97M-V": 33.6, "PBE0-D3(BJ)": 34.6, "r²SCAN-D4": 33.9, "LC-ωPBE-D3(BJ)": 35.2, "CCSD(T)": 40.0, "ωB97M-V in C-PCM": 35.3}], "agreement": {"margin": 4.0, "all methods": {"on_each_member's_sign": {"agree": 7, "disagree": 0, "too_close_to_tell": 4}, "on_each_pair's_order": {"agree": 43, "disagree": 3, "too_close_to_tell": 9}}, "PBE0-D3(BJ) against ωB97M-V": {"on_each_member's_sign": {"agree": 8, "disagree": 0, "too_close_to_tell": 3}, "on_each_pair's_order": {"agree": 47, "disagree": 0, "too_close_to_tell": 8}, "mean_difference": -0.0909, "mean_absolute_difference_as_percent_of_the_mean_size": 16.1, "mean_absolute_difference_in_changes_between_members_as_percent_of_their_mean_size": 17.1}, "r²SCAN-D4 against ωB97M-V": {"on_each_member's_sign": {"agree": 8, "disagree": 0, "too_close_to_tell": 3}, "on_each_pair's_order": {"agree": 48, "disagree": 1, "too_close_to_tell": 6}, "mean_difference": -2.15, "mean_absolute_difference_as_percent_of_the_mean_size": 16.5, "mean_absolute_difference_in_changes_between_members_as_percent_of_their_mean_size": 18.5}, "LC-ωPBE-D3(BJ) against ωB97M-V": {"on_each_member's_sign": {"agree": 8, "disagree": 0, "too_close_to_tell": 3}, "on_each_pair's_order": {"agree": 49, "disagree": 0, "too_close_to_tell": 6}, "mean_difference": 2.34, "mean_absolute_difference_as_percent_of_the_mean_size": 17.3, "mean_absolute_difference_in_changes_between_members_as_percent_of_their_mean_size": 16.3}, "CCSD(T) against ωB97M-V": {"on_each_member's_sign": {"agree": 7, "disagree": 0, "too_close_to_tell": 4}, "on_each_pair's_order": {"agree": 45, "disagree": 1, "too_close_to_tell": 9}, "mean_difference": 5.45, "mean_absolute_difference_as_percent_of_the_mean_size": 39.0, "mean_absolute_difference_in_changes_between_members_as_percent_of_their_mean_size": 23.3}, "ωB97M-V in C-PCM against ωB97M-V": {"on_each_member's_sign": {"agree": 8, "disagree": 0, "too_close_to_tell": 3}, "on_each_pair's_order": {"agree": 46, "disagree": 1, "too_close_to_tell": 8}, "mean_difference": -3.88, "mean_absolute_difference_as_percent_of_the_mean_size": 28.8, "mean_absolute_difference_in_changes_between_members_as_percent_of_their_mean_size": 29.3}}}]}